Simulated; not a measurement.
{"formula": "Li3FeO2F2", "space_group": "P2/c", "property": "refractive index and optical absorption", "method": {"name": "r²SCAN+U by independent particles, moved to HSE06's gap, without excitons, local fields, phonons or spin–orbit coupling", "program": "dft", "known_error": "We have no test on magnets, and in our tests on 54 other crystals with direct gaps over 1.2 eV, it missed the refractive index measured below the gap by 3% on average."}, "notes": ["In a magnet one shift for all transitions is crude, and those within an ion's own shell, which colour many such crystals, are missing.", "The onsets share the error of HSE06's gap. In our tests on 44 magnetic insulators of 3d metals, HSE06 missed the measured gap, mostly an edge of absorption, by 0.7 eV on average, and was usually too wide.", "The remaining notes are on the crystal's structure and ground state.", "In our tests on oxides, the gap in r²SCAN with a U missed measured ones by 0.5 eV on average, and was about as often too wide as too narrow.", "r²SCAN+U can choose the wrong magnetic order, or give one to a crystal that really has none."], "structure": {"cell": {"a": 5.027, "b": 5.847, "c": 5.051, "beta": 108.83}, "sites": [["Li", "2e", 0, 0.1169, 0.25], ["Li", "2e", 0, 0.64, 0.25], ["Li", "2f", 0.5, 0.3735, 0.25], ["Fe", "2f", 0.5, 0.9001, 0.25], ["O", "4g", 0.2652, 0.1241, 0.9938], ["F", "4g", 0.2525, 0.3784, 0.5092]], "relaxed_in": "r²SCAN+U (U = 2.5 eV on Fe)", "starting_structure": "a calculated one from the Materials Project"}, "values": {"refractive_index_at_long_wavelengths": 1.74, "electronic_permittivity": 3.03, "refractive_index_at_589_nm": 1.78, "refractive_index_at_589_nm_by_polarisation": {"along b": 1.72, "nearly perpendicular to the bc plane": 1.75, "at 9° from c": 1.87}, "birefringence_at_long_wavelengths": 0.126, "birefringence_at_589_nm": 0.151, "abbe_number": 24, "onset_of_direct_absorption_at_1_per_μm_eV": 3.69, "onset_above_band_gap_eV": 0.08, "onset_of_direct_absorption_at_10_per_μm_eV": 4.5, "direct_absorption_at_589_nm_per_μm": 0, "efficiency_of_an_ideal_solar_cell_0.5_μm_thick_by_direct_absorption_percent": 0.4}, "ground_state": {"method": "r²SCAN+U", "program": "dft", "energy_above_hull_meV_per_atom": 83, "magnetic_order": "antiferromagnetic"}, "notes_on_the_results": {"notes": ["Every transition is moved up by 1.08 eV, which makes the least direct gap 3.64 eV, as in HSE06. The band gap in HSE06 is 3.60 eV, and without phonons nothing is absorbed between the two.", "The transition across r²SCAN+U's least direct gap is weak: its Kane energy 2|p|²/m is 0.01 eV, as a mean over polarisations. No transition at that point up to 3.0 eV higher has a mean Kane energy of 1 eV.", "Some polarisation reaches 1 per μm at 3.64 eV, and each has done so by 4.01 eV. But they don't all reach it at once until 4.50 eV.", "Up to 11 eV, the mean ε₂, smoothed by 0.1 eV, has 5 peaks, of which the lowest in energy and the most prominent are 2.0 at 4.7 eV, 2.5 at 6.0 eV, 2.2 at 6.8 eV and 1.7 at 7.8 eV."]}, "run_times": {"this_property": ["HSE06 single point with band energies (32 atoms, 36 k-points, bands at 7 k-points, spin-polarised): 2.3 min on 16 vCPUs (Intel Xeon).", "r²SCAN+U single point with independent-particle optics (32 atoms, 192 k-points, 96-point k-mesh for the optics, 195 bands, k·p interpolation between the k-points, spin-polarised): 2.8 min on 16 vCPUs (Intel Xeon).", "r²SCAN+U single point with independent-particle optics (32 atoms, 192 k-points, 1 k-point for the optics, 64 empty bands, spin-polarised): 48 s on 16 vCPUs (Intel Xeon).", "Together these used 94 vCPU-minutes."]}}